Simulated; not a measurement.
{"formula": "BaGaSbO5", "space_group": "C2/c", "property": "relaxed structure and formation energy", "method": {"name": "r²SCAN", "program": "dft", "known_error": "On oxides and halides in our tests, it missed measured formation enthalpies by 0.07 eV per atom and volumes by 1% on average. Its competing phases and elements may have used one too. Put on one zero, their energies agreed within 0.13 meV per atom in nine of ten, but about one magnetic run in fifty ended in another state."}, "notes": ["A learned potential took the relaxation's first steps, and DFT finished it. No distortion of lower symmetry was looked for, except any that an order of spins or orbitals brings, so the crystal may be unstable against one.", "The values with spin–orbit coupling rest on a further run, with no atom moved. All the others leave it out.", "The hull is built from a list of measured and predicted phases of these elements, in the same method. Most of those were relaxed by a learned potential and then loosely by DFT, which in a few left the potential's cell as it was.", "A label such as O1 counts that element's sites, in the structure's order.", "The formation energy is relative to bcc Ba, α-Ga, rhombohedral Sb and O₂ molecules.", "Our list of phases has no other structure of this formula, so none was compared.", "The gap in r²SCAN is typically 20 to 30% too narrow, by our tests."], "values": {"formation_energy_eV_per_atom": -2.204, "energy_above_hull_meV_per_atom": 37, "cohesive_energy_eV_per_atom": 4.91, "band_gap_eV": 2.68, "gap_is_direct": false, "least_direct_gap_eV": 2.71, "density_g_per_cm3": 5.95, "volume_Å3_per_atom": 14.26, "magnetic_order": "none", "formation_energy_with_spin_orbit_eV_per_atom": -2.199, "band_gap_with_spin_orbit_eV": 2.68, "least_direct_gap_with_spin_orbit_eV": 2.71, "dimensions_of_bonding": 3, "is_polar": false, "nearest_neighbours_Å": {"Ga–O": 1.85, "Sb–O": 1.95, "Ba–O": 2.61}, "neighbours": {"Ba": "9 O (7 at 2.61 to 2.76 and 2 at 3.48 Å) and 1 Ga at 3.39 Å [2 more O at 3.78 Å]", "Ga": "4 O (2 at 1.85 and 2 at 1.87 Å) [GaO₄ tetrahedron, angles 103 to 113°]", "Sb": "6 O (2 at 1.95, 2 at 1.99 and 2 at 2.03 Å) [SbO₆ octahedron, angles 87 to 93°]", "O1": "2 Sb at 1.95 Å (145° apart) and 1 Ba at 2.61 Å", "O2": "1 Ga at 1.85 Å, 1 Sb at 1.99 Å (Ga–O–Sb 128°) and 2 Ba at 2.64 and 2.76 Å", "O3": "1 Ga at 1.87 Å, 1 Sb at 2.03 Å (Ga–O–Sb 147°) and 2 Ba at 2.66 and 3.48 Å"}, "shortest_distances_of_other_pairs_Å": {"Ga–Sb": 3.45, "Ba–Sb": 3.6, "Sb–Sb": 3.72}, "lowest_mixture_of_other_formulas": [{"formula": "BaSb2O6", "space_group": "P-31m", "share_of_atoms": 0.562, "formation_energy_eV_per_atom": -2.075, "structure_is_from": "the Materials Project"}, {"formula": "BaGa2O4", "space_group": "Cmc2_1", "share_of_atoms": 0.438, "formation_energy_eV_per_atom": -2.454, "structure_is_by_analogy": true}], "energy_above_that_mixture_meV_per_atom": 37}, "structure": {"cell": {"a": 7.058, "b": 9.5, "c": 7.449, "beta": 113.94}, "sites": [["Ba", "4e", 0, 0.3373, 0.25], ["Ga", "4e", 0, 0.6938, 0.25], ["Sb", "4a", 0, 0, 0], ["O", "4e", 0, 0.0626, 0.25], ["O", "8f", 0.0929, 0.1941, 0.5986], ["O", "8f", 0.2048, 0.4294, 0.9131]], "relaxed_in": "r²SCAN", "before_relaxation": {"source": "a calculated one from the Alexandria database", "space_group": "C2/c", "cell": {"a": 7.186, "b": 9.621, "c": 7.57, "beta": 114.56}, "sites": [["Ba", "4e", 0, 0.3368, 0.25], ["Ga", "4e", 0, 0.6946, 0.25], ["Sb", "4a", 0, 0, 0], ["O", "4e", 0, 0.0633, 0.25], ["O", "8f", 0.0925, 0.195, 0.5982], ["O", "8f", 0.2045, 0.431, 0.9107]]}}, "notes_on_the_results": {"notes": ["Through its 9 O, Ba shares edges with 4 Ba, 3 Ga and 4 Sb, and corners with 2 Ga and 2 Sb. Through its 4 O, Ga shares edges with 3 Ba, and corners with 2 Ba and 4 Sb. Through its 6 O, Sb shares edges with 4 Ba, and corners with 2 Ba, 4 Ga and 2 Sb (Sb–O–Sb 145°).", "No moments survive from a start with parallel spins.", "The band gap is indirect, from a point near k = (0.33, 0, −0.12) to Γ. At their nearest, the two edges' k-points lie 0.30 Å⁻¹ apart. The least direct gap lies at Γ. Here k is in the reciprocal axes of the conventional cell."]}, "run_times": {"relaxation_and_ground_state": ["The learned potential PET-MAD, first guess at the structure, which DFT may not use (16 atoms): 14 s on 4 vCPUs (AMD EPYC).", "r²SCAN single point, 2 runs (16 atoms): 13 s (30 k-points) and 28 s (45 k-points, spin-polarised) on 4 vCPUs (AMD EPYC).", "r²SCAN single point (16 atoms, 180 k-points): 10 s on 16 vCPUs (AMD EPYC).", "r²SCAN relaxation (16 atoms, 45 k-points, 5 steps): 10 s on 16 vCPUs (AMD EPYC).", "r²SCAN single point with band energies (16 atoms, 45 k-points, bands at 119 k-points): 13 s on 16 vCPUs (AMD EPYC).", "r²SCAN single point with band energies, 2 runs (16 atoms, 45 k-points): 14 s (bands at 16 k-points) and 15 s (bands at 10 k-points) on 4 vCPUs (AMD EPYC).", "r²SCAN+SOC single point with band energies (16 atoms, 30 k-points, bands at 12 k-points): 15 s on 16 vCPUs (AMD EPYC).", "Together these used 18 vCPU-minutes."]}}